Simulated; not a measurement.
{"material": "Fm-3m Co₂FeAl(100) on P-6m2 WN(10-10)", "family": "joints between two conductors", "design": {"substrate": "WN", "film": "Co2FeAl", "fit": 1}, "method": "One abrupt interface between two stoichiometric slabs in vacuum, at 0 K, with the film strained to the substrate. Indices are on the axes of each space group's standard setting. Each crystal was relaxed beforehand in r²SCAN+rVV10 in VASP. The learned potential PET-MAD ranked its faces and endings, and with D3 chose the arrangement, and but for magnetic metals and some other magnets set the film's thinning and inner displacements and each slab's far face, which DFT holds as they are. r²SCAN+rVV10 in our DFT code (PAW, 480 eV, dipole correction) relaxed up to 6 Å on each side of the interface, and the same atoms of each slab alone, for up to three pairs of endings. The values are those of the pair with the highest work of separation less the cost of its two cuts, which is the potential's less what the bare slabs gain in DFT.", "check_against_measurements": {"summary": "The works were compared with published values for 30 pairs. The 6 pairs of solid elements, whose values rest on estimated surface energies, were 0.27 J/m² off (root mean square), but the 24 of a metal on a carbide, nitride or boride, mostly measured as liquid drops and then raised by 28% (the median by which the solid metals' calculated surface energies exceed their liquids' measured surface tensions), were 1.3 J/m² too high on average, and their differences hardly beat predicting none (1.15 against 1.26 J/m²). The work functions of 41 faces, nearly all of elements, were 0.31 eV off, and 0.11 eV too low on average. Works between other compounds, and the distance, are unchecked. About a fifth of the library was added after this comparison: most of its magnets, ordered alloys and semimetals, every crystal of over 24 atoms, and those with Pr, Nd or a noble gas.", "properties": {"work of separation": {"bar": "missed, with an error in a change of 1.18 J/m², against a bar of 0.45 and 1.44 for predicting no change", "least_change_taken_as_resolved": "1.45 J/m²"}, "contact potential": {"bar": "missed, with an error in a change of 0.41 eV, against a bar of 0.30 and 0.82 for predicting no change", "least_change_taken_as_resolved": "0.45 eV"}}}, "warnings": ["Nothing tests how far the two crystals would react in time, or whether this interface could be grown. Other faces, endings or oxygen contents can give very different values."], "substrate": {"formula": "WN", "space_group": "P-6m2", "lattice_lengths_A": [2.845, 2.845, 2.888], "face": "(10-10)", "cells_in_the_ending": 1, "outer_planes_before_relaxing": "N, W at 0.8 Å, N at 2.5 Å", "on_the_relaxed_bare_face": "each element's outermost atom lies at a depth of 0.0 Å for N and 0.7 Å for W", "bare_work_function_eV": 5.09}, "film": {"formula": "Co2FeAl", "space_group": "Fm-3m", "lattice_lengths_A": [5.644, 5.644, 5.644], "face": "(100)", "cells_in_the_ending": 1, "outer_planes_before_relaxing": "Co₂, FeAl at 1.4 Å, Co₂ at 2.8 Å", "on_the_relaxed_bare_face": "each element's outermost atom lies at a depth of 0.0 Å for Co, 1.5 Å for Al and 1.5 Å for Fe", "note": "The lattice lengths are the unstrained crystal's, and the bare levels the strained film's.", "bare_work_function_eV": 4.2}, "fit": "1 cell of Co₂FeAl(100) on 2 of WN(10-10), with [01-1] along [1-21-3], in 16.4 Å² and 40 atoms; the film is strained by +2.3% and +0.8% in the plane and −1.7% along its normal", "values": {"work_of_separation_J_per_m2": 3.83, "shortest_distance_across_A": 2.05, "contact_potential_eV": -0.88}, "standard_errors": {}, "definitions": {"work_of_separation_J_per_m2": "The energy to part the interface into two relaxed slabs, with the film still strained.", "shortest_distance_across_A": "The shortest distance between an atom of the substrate and one of the film.", "contact_potential_eV": "The film's work function less the substrate's, on the bare faces that join."}, "search": ["the learned potential PET-MAD, with D3's dispersion, relaxed 32 placings of 2 pairs of endings, and has a work of separation of 3.04 J/m² for this one", "WN ends, before relaxing and in one cell of its face, in N, W at 0.8 Å, N at 2.5 Å", "Co₂FeAl ends, before relaxing and in one cell of its face, in Co₂, FeAl at 1.4 Å, Co₂ at 2.8 Å", "the potential has no spin, and was given Ni in place of Co and Cr in place of Fe", "in the search, ferromagnetic Co₂FeAl kept its bulk's structure throughout"], "other_endings": ["in the same DFT with Co₂FeAl ending in FeAl, Co₂ at 1.4 Å, FeAl at 2.8 Å, which ranks 1.39 J/m² behind: contact potential −1.14 eV and work of separation 2.39 J/m², with a bare work function of 3.94 eV for Co₂FeAl and Al–N nearest across (its joined cell's furthest atom, of N, moved 0.06 Å)"], "bonding": "shortest distance across 2.05 Å (Co–N, the film's atom first); contacts within 1.17 times their covalent radii and 0.7 Å of both atoms' shortest: Co–N 24.3 per nm² at 2.05–2.06 Å, Co–W 24.3 per nm² at 2.68 Å", "structure": {"cell_A": [[2.845, 2.888, 0.0], [-2.845, 2.888, 0.0], [0.0, 0.0, 38.4]], "symbols": "W N W N W N W N W N W N W N W N W N W N Fe Al Co Co Fe Al Co Co Fe Al Co Co Fe Al Co Co Fe Al Co Co", "substrate_atoms": 20, "positions_from_the_learned_potential_A": [[0.0, 5.77, 6.84], [-1.42, 4.33, 7.56], [-1.42, 2.89, 9.21], [-0.0, 4.33, 10.05], [-2.84, 2.89, 11.69], [1.42, 1.44, 12.51], [-1.44, 2.89, 14.15], [-0.0, 4.33, 14.93], [0.0, 5.77, 16.58], [-1.42, 4.32, 17.24], [0.0, 2.89, 6.84], [1.42, 4.33, 7.56], [1.42, 2.89, 9.21], [-0.0, 1.45, 10.05], [0.0, 2.89, 11.69], [1.42, 4.33, 12.51], [1.43, 2.89, 14.15], [-0.0, 1.45, 14.93], [0.01, 2.88, 16.62], [1.42, 4.32, 17.24], [-0.07, 2.89, 31.56], [2.77, 2.89, 31.56], [1.35, 1.44, 30.17], [1.35, 4.33, 30.17], [2.77, 2.89, 28.78], [-0.07, 2.89, 28.78], [1.35, 4.33, 27.4], [1.35, 1.44, 27.4], [-0.07, 2.89, 26.01], [2.77, 2.89, 26.01], [1.35, 1.44, 24.62], [1.35, 4.33, 24.62], [2.77, 2.89, 23.24], [-0.07, 2.89, 23.24], [1.35, 4.33, 21.85], [1.35, 1.44, 21.85], [-0.07, 2.89, 20.46], [2.77, 2.89, 20.46], [1.35, 1.44, 19.08], [1.35, 4.33, 19.08]], "relaxed_positions_A": [[0.0, 5.77, 6.84], [-1.42, 4.33, 7.56], [-1.42, 2.89, 9.21], [-0.0, 4.33, 10.05], [-2.84, 2.89, 11.69], [1.42, 1.44, 12.51], [-1.43, 2.89, 14.18], [-0.0, 4.34, 14.91], [-0.0, 5.78, 16.6], [-1.42, 4.34, 17.37], [0.0, 2.89, 6.84], [1.42, 4.33, 7.56], [1.42, 2.89, 9.21], [-0.0, 1.45, 10.05], [0.0, 2.89, 11.69], [1.42, 4.33, 12.51], [1.42, 2.89, 14.18], [-0.0, 1.45, 14.91], [-0.0, 2.89, 16.6], [1.42, 4.33, 17.37], [-1.43, 2.89, 31.39], [1.42, 2.89, 31.39], [-0.01, 1.45, 30.01], [-0.01, 4.34, 30.01], [1.42, 2.89, 28.62], [-1.43, 2.89, 28.62], [-0.01, 4.34, 27.24], [-0.01, 1.45, 27.24], [-1.43, 2.89, 25.85], [1.42, 2.89, 25.85], [-0.01, 1.45, 24.46], [-0.01, 4.34, 24.46], [1.42, 2.89, 23.08], [-1.43, 2.9, 23.08], [0.0, 4.34, 21.65], [-0.0, 1.45, 21.65], [-1.43, 2.89, 20.31], [1.42, 2.89, 20.29], [-0.0, 1.45, 18.85], [0.0, 4.34, 18.85]], "largest_force_eV_per_A": 0.037}, "run_times": ["structure search with the learned potential PET-MAD and D3 (40 atoms): 138 s on 16 vCPUs (AMD EPYC).", "r²SCAN+rVV10 relaxation of a slab in our DFT code, 6 runs (20 to 40 atoms): 40 to 347 s each on 16 vCPUs (AMD EPYC, Intel Xeon).", "r²SCAN+rVV10 single point of a slab in our DFT code, 5 runs (20 to 40 atoms): 10 to 256 s each on 16 vCPUs (AMD EPYC, Intel Xeon)."]}